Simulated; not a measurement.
{"formula": "C16H14F2O3S", "space_group": "P1", "property": "relaxed structure and formation energy", "method": {"name": "r²SCAN+rVV10", "program": "dft", "known_error": "On molecular and organic crystals with hydrogen in our tests, none with a Hubbard U, it put 14 formation energies 0.1 eV per atom below their measured enthalpies, and made volumes 5% too small, on average. Its competing phases and elements may have used any of our builds. Put on one zero, their energies agreed within 0.13 meV per atom in nine of ten, but about one magnetic run in fifty ended in another state."}, "notes": ["The hull is built from a list of measured and predicted phases of these elements, in the same method. Most of those were relaxed by a learned potential and then loosely by DFT, which in a few left the potential's cell as it was.", "The formation energy leaves out zero-point energy, which matters with so much hydrogen.", "The cohesive energy is relative to free atoms, and not to free molecules.", "An organic compound can lie far above the hull and still keep, since its bonds change only over high barriers.", "The groups are judged by their atoms' distances, and leave out bonds to metals.", "A label such as C1 counts that element's sites, in the structure's order.", "The formation energy is relative to graphite, H₂ molecules, O₂ molecules, orthorhombic S₈ and F₂ molecules.", "Our list of phases has no other structure of this formula, so none was compared.", "In a crystal of molecules, the gap in r²SCAN+rVV10 was typically 35 to 45% narrower than by G₀W₀ in our tests."], "structure": {"cell": {"a": 7.841, "b": 8.449, "c": 11.109, "alpha": 90.04, "beta": 81.22, "gamma": 69.42}, "sites": [["C", "1a", 0, 0, 0], ["C", "1a", 0.0005, 0.0331, 0.1341], ["C", "1a", 0.0233, 0.9012, 0.7531], ["C", "1a", 0.0319, 0.7106, 0.4165], ["C", "1a", 0.0703, 0.8303, 0.958], ["C", "1a", 0.0569, 0.5108, 0.6106], ["C", "1a", 0.0864, 0.7807, 0.8362], ["C", "1a", 0.2047, 0.618, 0.4454], ["C", "1a", 0.2187, 0.5157, 0.5435], ["C", "1a", 0.2188, 0.0676, 0.4785], ["C", "1a", 0.3163, 0.8855, 0.1535], ["C", "1a", 0.3205, 0.413, 0.0924], ["C", "1a", 0.3384, 0.3219, 0.1964], ["C", "1a", 0.4407, 0.1501, 0.8134], ["C", "1a", 0.4457, 0.1029, 0.6925], ["C", "1a", 0.479, 0.4222, 0.024], ["C", "1a", 0.51, 0.2463, 0.2325], ["C", "1a", 0.5098, 0.8842, 0.5213], ["C", "1a", 0.5162, 0.0298, 0.8939], ["C", "1a", 0.5212, 0.9344, 0.6497], ["C", "1a", 0.5951, 0.8623, 0.85], ["C", "1a", 0.5971, 0.8115, 0.7306], ["C", "1a", 0.6528, 0.343, 0.0548], ["C", "1a", 0.6685, 0.2569, 0.163], ["C", "1a", 0.6931, 0.8012, 0.4348], ["C", "1a", 0.77, 0.275, 0.4171], ["C", "1a", 0.7631, 0.6694, 0.2339], ["C", "1a", 0.8531, 0.1881, 0.2067], ["C", "1a", 0.869, 0.7034, 0.4829], ["C", "1a", 0.8827, 0.6016, 0.5836], ["C", "1a", 0.9394, 0.1228, 0.9154], ["C", "1a", 0.9481, 0.0694, 0.7954], ["H", "1a", 0.021, 0.795, 0.3423], ["H", "1a", 0.0281, 0.8677, 0.6581], ["H", "1a", 0.1128, 0.7344, 0.023], ["H", "1a", 0.1458, 0.6475, 0.8073], ["H", "1a", 0.1635, 0.1702, 0.4199], ["H", "1a", 0.1577, 0.1101, 0.5735], ["H", "1a", 0.1821, 0.96, 0.4528], ["H", "1a", 0.189, 0.4669, 0.0613], ["H", "1a", 0.2168, 0.3082, 0.249], ["H", "1a", 0.2746, 0.8002, 0.2161], ["H", "1a", 0.3292, 0.6273, 0.393], ["H", "1a", 0.3504, 0.4486, 0.5713], ["H", "1a", 0.3638, 0.8223, 0.0621], ["H", "1a", 0.3755, 0.2822, 0.8446], ["H", "1a", 0.3876, 0.1973, 0.6302], ["H", "1a", 0.4291, 0.9121, 0.1848], ["H", "1a", 0.4394, 0.7924, 0.5276], ["H", "1a", 0.5205, 0.1785, 0.3153], ["H", "1a", 0.5141, 0.0631, 0.9884], ["H", "1a", 0.6348, 0.3657, 0.406], ["H", "1a", 0.7069, 0.6028, 0.176], ["H", "1a", 0.7199, 0.9056, 0.3864], ["H", "1a", 0.7594, 0.2221, 0.5061], ["H", "1a", 0.7583, 0.7897, 0.1942], ["H", "1a", 0.866, 0.3439, 0.4119], ["H", "1a", 0.9119, 0.2885, 0.2014], ["H", "1a", 0.9075, 0.5909, 0.236], ["H", "1a", 0.9822, 0.9231, 0.1793], ["O", "1a", 0.1712, 0.0432, 0.1551], ["O", "1a", 0.4128, 0.0256, 0.4586], ["O", "1a", 0.5603, 0.5497, 0.6176], ["O", "1a", 0.6523, 0.6969, 0.3503], ["O", "1a", 0.8351, 0.1372, 0.3281], ["O", "1a", 0.9756, 0.3929, 0.0183], ["S", "1a", 0.6892, 0.5885, 0.6885], ["S", "1a", 0.8484, 0.3484, 0.9491], ["F", "1a", 0.071, 0.4174, 0.7095], ["F", "1a", 0.4627, 0.5075, 0.921], ["F", "1a", 0.6737, 0.7445, 0.9263], ["F", "1a", 0.877, 0.1859, 0.7164]], "relaxed_in": "r²SCAN+rVV10", "before_relaxation": {"source": "a measured one from the Crystallography Open Database", "space_group": "P1", "cell": {"a": 7.986, "b": 8.793, "c": 11.254, "alpha": 89.39, "beta": 82.07, "gamma": 67.49}, "sites": [["C", "1a", 0, 0, 0], ["C", "1a", 0, 0.0298, 0.1326], ["C", "1a", 0.0278, 0.907, 0.7551], ["C", "1a", 0.0406, 0.7103, 0.4193], ["C", "1a", 0.0637, 0.8367, 0.9591], ["C", "1a", 0.0655, 0.5168, 0.6117], ["C", "1a", 0.0817, 0.7886, 0.8397], ["C", "1a", 0.2113, 0.6214, 0.4531], ["C", "1a", 0.2244, 0.5222, 0.5518], ["C", "1a", 0.2301, 0.0657, 0.4645], ["C", "1a", 0.3179, 0.8805, 0.151], ["C", "1a", 0.329, 0.3984, 0.0738], ["C", "1a", 0.3469, 0.3131, 0.1757], ["C", "1a", 0.4577, 0.1364, 0.7961], ["C", "1a", 0.4611, 0.0931, 0.6767], ["C", "1a", 0.4862, 0.4092, 0.0101], ["C", "1a", 0.5144, 0.2415, 0.2177], ["C", "1a", 0.5219, 0.8814, 0.5093], ["C", "1a", 0.5269, 0.0183, 0.8768], ["C", "1a", 0.5323, 0.9292, 0.6373], ["C", "1a", 0.5988, 0.8562, 0.8363], ["C", "1a", 0.6034, 0.8078, 0.7189], ["C", "1a", 0.6573, 0.3352, 0.046], ["C", "1a", 0.6716, 0.251, 0.1545], ["C", "1a", 0.7049, 0.7988, 0.4273], ["C", "1a", 0.7703, 0.2701, 0.4077], ["C", "1a", 0.7774, 0.6675, 0.2297], ["C", "1a", 0.8538, 0.1831, 0.2019], ["C", "1a", 0.8802, 0.7025, 0.4796], ["C", "1a", 0.8932, 0.6034, 0.5794], ["C", "1a", 0.9464, 0.1212, 0.9146], ["C", "1a", 0.9581, 0.0722, 0.7954], ["H", "1a", 0.0334, 0.7786, 0.3527], ["H", "1a", 0.038, 0.8769, 0.6728], ["H", "1a", 0.0966, 0.7535, 0.016], ["H", "1a", 0.1308, 0.6749, 0.8158], ["H", "1a", 0.174, 0.1521, 0.41], ["H", "1a", 0.1805, 0.1067, 0.5478], ["H", "1a", 0.2026, 0.969, 0.4483], ["H", "1a", 0.2133, 0.4489, 0.047], ["H", "1a", 0.242, 0.302, 0.2196], ["H", "1a", 0.2755, 0.8022, 0.1951], ["H", "1a", 0.3185, 0.6282, 0.4092], ["H", "1a", 0.3395, 0.4605, 0.5766], ["H", "1a", 0.3641, 0.8395, 0.0674], ["H", "1a", 0.4065, 0.2494, 0.8221], ["H", "1a", 0.4143, 0.1767, 0.6221], ["H", "1a", 0.4163, 0.8926, 0.1884], ["H", "1a", 0.4614, 0.8034, 0.51], ["H", "1a", 0.5212, 0.1852, 0.2905], ["H", "1a", 0.5251, 0.048, 0.958], ["H", "1a", 0.6479, 0.3462, 0.3948], ["H", "1a", 0.7306, 0.6125, 0.175], ["H", "1a", 0.7344, 0.8884, 0.388], ["H", "1a", 0.7646, 0.2292, 0.4889], ["H", "1a", 0.7724, 0.773, 0.1977], ["H", "1a", 0.8545, 0.3278, 0.3982], ["H", "1a", 0.9044, 0.2704, 0.195], ["H", "1a", 0.9046, 0.5975, 0.2371], ["H", "1a", 0.9904, 0.9344, 0.167], ["O", "1a", 0.1702, 0.0356, 0.1541], ["O", "1a", 0.4233, 0.0209, 0.4464], ["O", "1a", 0.5779, 0.5541, 0.6047], ["O", "1a", 0.6686, 0.6958, 0.3441], ["O", "1a", 0.8344, 0.1345, 0.3217], ["O", "1a", 0.9711, 0.3826, 0.0194], ["S", "1a", 0.7009, 0.591, 0.6784], ["S", "1a", 0.8509, 0.3411, 0.947], ["F", "1a", 0.0788, 0.4256, 0.7105], ["F", "1a", 0.4714, 0.4914, 0.9071], ["F", "1a", 0.6725, 0.7389, 0.9144], ["F", "1a", 0.8995, 0.1878, 0.7145]]}}, "values": {"formation_energy_eV_per_atom": -0.224, "energy_above_hull_meV_per_atom": 297, "cohesive_energy_eV_per_atom": 4.93, "band_gap_eV": 2.94, "gap_is_direct": false, "least_direct_gap_eV": 2.97, "density_g_per_cm3": 1.58, "volume_Å3_per_atom": 9.44, "magnetic_order": "none", "covalent_groups_of_non_metals_per_formula_unit": {"C16H14F2O3S": 1}, "dimensions_of_bonding": 0, "is_polar": true, "nearest_neighbours_Å": {"C–H": 1.08, "C–F": 1.35, "C–C": 1.38, "C–O": 1.41, "O–S": 1.49}, "neighbours": {"C1, C20, C24 and C29": "3 C at 1.39 to 1.52 Å", "C2, C18, C25 and C28": "1 H at 1.10 Å, 1 O at 1.42 to 1.43 Å and 2 C at 1.51 to 1.53 Å", "C3, C4, C5, C7, C8, C9, C12, C13, C14, C15, C17 and C19": "1 H at 1.08 to 1.09 Å and 2 C at 1.38 to 1.40 Å (C–C–C 118 to 122°)", "C6, C16, C21 and C32": "1 F at 1.35 Å and 2 C at 1.38 to 1.39 Å", "C10, C11, C26 and C27": "3 H at 1.09 to 1.10 Å and 1 O at 1.41 to 1.42 Å", "C22, C23, C30 and C31": "2 C at 1.39 to 1.41 Å (119° apart) and 1 S at 1.80 Å", "H1, H2, H3, H4, H5, H6, H7, H8, H9, H10, H11, H12, H13, H14, H15, H16, H17, H18, H19, H20, H21, H22, H23, H24, H25, H26, H27 and H28": "1 C at 1.08 to 1.10 Å", "O1, O2, O4 and O5": "2 C at 1.41 to 1.43 Å (113 to 115° apart)", "O3 and O6": "1 S at 1.49 Å", "S1 and S2": "1 O at 1.49 Å and 2 C at 1.80 Å", "F1, F2, F3 and F4": "1 C at 1.35 Å"}, "lowest_mixture_of_other_formulas": [{"formula": "C", "share_of_atoms": 0.403}, {"formula": "(H3O)F", "space_group": "Pnma", "share_of_atoms": 0.278, "formation_energy_eV_per_atom": -1.363, "structure_is_from": "the Materials Project"}, {"formula": "CH4", "space_group": "I-43m", "share_of_atoms": 0.208, "formation_energy_eV_per_atom": -0.258, "structure_is_from": "the Materials Project"}, {"formula": "H2O", "space_group": "R-3", "share_of_atoms": 0.083, "formation_energy_eV_per_atom": -1.067, "structure_is_from": "the Materials Project"}, {"formula": "S", "share_of_atoms": 0.028}], "energy_above_that_mixture_meV_per_atom": 297}, "measured": ["Measured at 173 K: a = 7.986 Å, b = 8.793 Å, c = 11.254 Å, α = 89.39°, β = 82.07° and γ = 67.49° (Wyatt et al., Organic & biomolecular chemistry, 2006; COD 7151201). The relaxed volume is 5.9% smaller. In the measured cell, the relaxed fractional coordinates put every atom but H within 0.19 Å of its measured place, and every H within 0.31 Å. A measured place of H is often rough, above all where it was found with X-rays, which hardly see H and put it too near the atom that it is bonded to."], "notes_on_the_results": {"notes": ["DFT reaches this structure both by itself and after a learned potential has taken the relaxation's first steps. No distortion of lower symmetry was looked for, except any that an order of spins or orbitals brings, so the crystal may be unstable against one.", "Its volume ends 6% smaller than in the measured structure from which it began. The calculation leaves out thermal and zero-point expansion.", "The strongest bonds, judged by their lengths, form separate C₁₆H₁₄O₃SF₂ groups, and the shortest contact between those is H–O at 2.10 Å. Between atoms other than H it is F–F at 2.86 Å.", "No moments survive from a start with parallel spins.", "The band gap is indirect, from the zone-boundary point k = (0, 0.5, 0) to the zone-boundary point k = (0, 0.5, −0.5). At their nearest, the two edges' k-points lie 0.29 Å⁻¹ apart. The least direct gap lies at the zone-boundary point k = (0, 0.5, −0.5). Here k is in the reciprocal axes of the conventional cell."]}, "run_times": {"relaxation_and_ground_state": ["The learned potential PET-MAD, first guess at the structure, which DFT may not use (72 atoms): 52 s on 4 vCPUs (Intel Xeon).", "r²SCAN+rVV10 single point, 2 runs (72 atoms, 18 k-points, spin-polarised): 65 to 78 s each on 16 vCPUs (Intel Xeon).", "r²SCAN+rVV10 relaxation, 4 runs (72 atoms): from 26 s (12 k-points, 12 steps) to 2.1 min (18 k-points, 14 steps) on 16 vCPUs, summing to 4.0 min.", "r²SCAN+rVV10 single point with band energies, 2 runs (72 atoms, 18 k-points): 51 s (bands at 22 k-points) and 71 s (bands at 65 k-points) on 16 vCPUs (Intel Xeon).", "Together these used 2.3 vCPU-hours."]}}